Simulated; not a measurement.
{"film": "amorphous In–Ga–Zn oxide (In:Ga:Zn = 1:4:1)", "defect": "one H in an oxygen vacancy", "method": "Plane-wave PAW DFT in VASP 6.6.1, with the potentials In_d, Ga_d_GW, Zn, O and H, at 450 eV, in a periodic amorphous cell of about 72 metal atoms, made self-consistent at the one k-point (¼, ¼, ¼). Each run begins with a rough one in PBEsol, which in a charged cell gives a BRMIX warning, as it starts from neutral atoms. Every run is a single point at a structure that r²SCAN relaxed in our DFT code, in a cell that a learned potential had quenched. A defect's structure is a minimum from a search about one site. It needn't be the lowest there, nor its charge the stable one. The cell has one defect for about 100 O, and a uniform background cancels any charge. Its O are matched to the perfect film's by the least movement, which also names any vacant site, and a distance from the defect is from the nearest of that site and its H. r²SCAN and LAK are meta-GGAs, and HSE06 is a screened hybrid. A quadrupole coupling, as NMR sees it, is C_Q = eQV_zz/h, where V_zz is the largest principal value in size of the electric field gradient at the nucleus, with the atoms at rest and no spin. η is that tensor's asymmetry, from 0 to 1, and near 1 the sign of C_Q means little. Q is 2.85783 for ²H, −25.58 for ¹⁷O, 772 for ¹¹⁵In, 107 for ⁷¹Ga and 122 for ⁶⁷Zn, in mb (Pyykkö, Mol. Phys. 116, 1328, 2018), the last good to 8%. The cores are frozen, so their polarisation is left out. The atoms described are any H, any hydroxyl's O, the nearest metal to any H on metal and, where electrons are trapped, the nearby metal or pair of metals whose spheres gain most s electrons in r²SCAN. Beside an H, those must also match the metals that hold the electrons in our DFT code. If that leaves no O or no metal, the most changed one is added, which is that within 4 Å whose 1s level the defect moves most, up or down. In, Ga and Zn count as bonded to O within 2.65, 2.35 and 2.5 Å, and to H within 2.45, 2.2 and 2.25, and H to O within 1.3.", "film's_making": "The film is modelled by 8 cubic, periodic and stoichiometric cells of 174 atoms, with no surface and no hydrogen of their own. A learned potential cooled each from a melt, at 10 K/ps from 1,900 to 700 K, at no pressure. r²SCAN relaxed the cells to zero pressure, though a cube keeps a shear stress of about 1 GPa, and aged them: it put a vacancy (neutral, and +2) or a proton at each O, or a hydride beside each metal atom, relaxed, undid that and relaxed again, and kept any form that was over 0.04 eV lower with no O–O or metal–metal bond. A wider search can still find lower ones. A sputtered or ALD film isn't made so, and its structure may differ.", "known_errors": "Against PySCF's r²SCAN with all electrons in 11 small molecules, the gradients at In, Ga and Zn were on average 10 to 12% too small with the usual potentials, and 2 to 4% with semicore ones, which free the next s and p shells. With either they were about 4% too small at O, and 3% too large at H. In four cells of amorphous InGaZnO₄, semicore potentials raised In's by 10%, Ga's by 9% and Zn's by 4%. No value here is corrected for that. In five defects' cells with the usual potentials, a cutoff of 600 eV or four k-points moved an element's in r²SCAN by under 1% on average. No larger cell was tried, and no second code has repeated a film.", "lab_check": "Against seven measured couplings of Zn, Ga and O in crystalline oxides and hydroxides, r²SCAN's median miss was 20%, which misses our bar of 15%, LAK's 20% and HSE06's 18%. r²SCAN's were 20 to 26% too small at three Ga, 43% at the one Zn, and up to 17% too large at three O. With semicore potentials, which we tried afterwards, its median miss was 18%. We found none at In or H, or in a film.", "series": "Quadrupole couplings: single H atoms in oxygen vacancies in amorphous In–Ga–Zn oxide (In:Ga:Zn = 1:4:1)", "cell": {"name": "cell 2, site 112", "atoms_with_no_defect": "In12 Ga48 Zn12 O102", "side_Å": 12.82, "film's_density_g/cm³": 5.53}, "charge": "−1", "hydrogen_is": "H on metal", "metals_about_the_vacant_site_in_the_perfect_film": "Ga3", "atoms_within_4_Å_of_the_defect_or_described_below,_by_their_numbers_in_this_cell,_xyz_in_Å": "the vacant site: 0.15 -0.55 -0.36; H 173: 0.00 0.00 0.00; Ga 22: -0.56 -1.05 1.18; Ga 19: 0.98 1.05 -1.24; O 86: -0.92 -2.30 -0.41; Ga 53: -1.16 -1.41 -1.98; O 98: -0.63 0.38 -2.31; Zn 61: -0.02 1.88 1.49; O 151: 0.48 0.12 2.39; O 120: 2.43 0.35 -0.09; O 128: 0.53 2.59 -0.31; In 7: 1.07 -3.21 -0.12; O 94: -1.98 1.83 1.00; Ga 38: 2.91 -1.44 -0.58; O 125: -2.34 -0.90 1.55; O 123: -2.99 -0.55 -1.04; Zn 62: 2.52 0.13 2.01; O 145: -0.19 -2.78 2.02; O 164: 0.08 -2.11 -3.31; O 104: 2.60 -1.65 -2.39; Ga 25: -3.15 1.24 -0.25; O 122: 1.81 1.24 -2.88; Zn 64: 0.54 -0.13 -4.01; Ga 12: -3.36 -1.95 0.25; O 124: 2.80 -1.77 2.27; O 133: 1.80 2.89 2.04; O 111: -2.67 2.38 -1.75; Ga 23: -2.04 1.34 -3.15", "about_this_form": ["Its H is bonded as at charge +1, and metals nearby trap the two further electrons. Except in Ga-rich films with no In, such forms nearly always lie over their site's form at +1 in HSE06, even with the Fermi level at the conduction edge.", "The film doesn't go back once this defect is undone, so its changes include a lasting rearrangement."], "nuclei": [{"nucleus": "²H of atom 173", "is": "an H on metal", "neighbours_(and_how_many_O_each_metal_has)": "Ga at 1.67 Å (4 O), Ga at 1.90 Å (4 O); nearest O at 2.42 and 2.44 Å", "C_Q_MHz": {"r²SCAN": 0.075, "LAK": 0.077, "HSE06": 0.079}, "η": {"r²SCAN": 0.13, "LAK": 0.14, "HSE06": 0.12}}, {"nucleus": "¹⁷O of atom 86", "is": "the most changed O within 4 Å", "neighbours_(and_how_many_O_each_metal_has)": "Ga at 1.82 Å (5 O), Ga at 2.05 Å (4 O), In at 2.21 Å (4 O)", "from_the_defect_Å": 2.05, "in_the_perfect_film": "Ga at 1.90 Å (6 O), Ga at 2.00 Å (6 O), In at 2.14 Å (5 O)", "moved_from_there_Å": 0.57, "in_the_perfect_film_in_r²SCAN": {"C_Q_MHz": 3.48, "η": 0.6}, "C_Q_MHz": {"r²SCAN": -2.75, "LAK": -2.59, "HSE06": -2.91}, "η": {"r²SCAN": 0.92, "LAK": 0.9, "HSE06": 0.93}}, {"nucleus": "⁷¹Ga of atom 22", "is": "the nearest metal to an H on metal", "neighbours": "O at 1.83, 1.96, 1.98 and 2.05 Å; H at 1.67 Å; nearest metal Zn at 2.99 Å", "from_the_defect_Å": 1.67, "in_the_perfect_film": "O at 1.83, 1.84, 1.85 and 1.95 Å; nearest metal Zn at 3.05 Å", "moved_from_there_Å": 0.14, "in_the_perfect_film_in_r²SCAN": {"C_Q_MHz": 17.4, "η": 0.91}, "C_Q_MHz": {"r²SCAN": -13.1, "LAK": -13.1, "HSE06": -13.2}, "η": {"r²SCAN": 0.27, "LAK": 0.28, "HSE06": 0.26}}, {"nucleus": "¹¹⁵In of atom 7", "is": "a metal with a share of the trapped electrons", "neighbours": "O at 2.03, 2.21, 2.52 and 2.55 Å; nearest metal Ga at 2.59 Å", "from_the_defect_Å": 2.82, "in_the_perfect_film": "O at 2.08, 2.08, 2.11, 2.14 and 2.20 Å; nearest metal Ga at 2.96 Å", "moved_from_there_Å": 2.28, "s_electrons_gained_in_r²SCAN": 0.23, "in_the_perfect_film_in_r²SCAN": {"C_Q_MHz": 91, "η": 0.88}, "C_Q_MHz": {"r²SCAN": -511, "LAK": -525, "HSE06": -536}, "η": {"r²SCAN": 0.78, "LAK": 0.75, "HSE06": 0.78}}, {"nucleus": "⁷¹Ga of atom 38", "is": "a metal with a share of the trapped electrons", "neighbours": "O at 1.84, 1.86 and 1.92 Å; nearest metal In at 2.59 Å", "from_the_defect_Å": 2.91, "in_the_perfect_film": "O at 1.83, 1.84, 1.95, 2.09 and 2.15 Å; nearest metal In at 2.82 Å", "moved_from_there_Å": 0.46, "s_electrons_gained_in_r²SCAN": 0.1, "in_the_perfect_film_in_r²SCAN": {"C_Q_MHz": 18.6, "η": 0.83}, "C_Q_MHz": {"r²SCAN": -13.3, "LAK": -12.8, "HSE06": -13.8}, "η": {"r²SCAN": 0.44, "LAK": 0.58, "HSE06": 0.45}}], "other_atoms_within_4_Å": {"columns": "the atom (and its neighbours), its distance from the defect in Å, C_Q in MHz in the perfect film in r²SCAN, the same here in r²SCAN, LAK and HSE06, and η here in r²SCAN", "rows": ["Ga 19 (4 O and 1 H, was 5 O) 1.90 -20.3 -21.8 -22.0 -22.9 0.36", "Ga 53 (5 O, was 6 O) 2.25 -21.4 -15.6 -15.8 -16.3 0.53", "O 98 (Ga3Zn) 2.29 2.82 4.25 4.12 4.36 0.42", "Zn 61 (5 O) 2.40 14.6 14.3 14.6 14.3 0.47", "O 151 (Ga2Zn2) 2.44 -2.64 -2.42 -2.36 -2.49 0.80", "O 120 (Ga2Zn2) 2.46 3.09 3.12 3.04 3.19 0.42", "O 128 (Ga2Zn2) 2.66 -2.92 -3.33 -3.22 -3.48 0.79", "O 94 (Ga2Zn) 2.88 5.16 5.42 5.14 5.56 0.77", "O 125 (Ga3) 2.95 5.17 5.72 5.44 5.87 0.40", "O 123 (Ga4) 3.21 -2.89 -2.49 -2.42 -2.54 0.55", "Zn 62 (4 O, was 5 O) 3.23 -15.4 18.1 18.3 18.2 0.83", "O 145 (In2Ga2, was InGa2) 3.28 5.86 4.23 4.04 4.37 0.48", "O 164 (Ga3Zn, was InGa2) 3.34 5.59 -3.51 -3.36 -3.64 0.77", "O 104 (Ga2Zn) 3.36 5.59 4.39 4.10 4.58 0.86", "Ga 25 (4 O) 3.39 -25.4 -23.4 -23.6 -24.3 0.83", "O 122 (GaZn3) 3.51 3.67 3.49 3.35 3.56 0.86", "Zn 64 (5 O, was 4 O) 3.70 47.5 27.3 27.9 27.4 0.66", "Ga 12 (5 O, was 6 O) 3.82 -6.4 10.0 10.0 10.2 0.89", "O 124 (In2Zn, was In2GaZn) 3.93 -3.52 4.97 4.65 5.23 0.24", "O 133 (Ga3Zn, was Ga2Zn2) 3.97 -3.64 -3.33 -3.14 -3.51 0.48", "O 111 (Ga3, was Ga3Zn) 3.98 1.32 3.23 3.07 3.36 0.12", "Ga 23 (4 O) 3.99 -10.1 -9.2 -9.2 -9.5 0.71"]}, "run_times": ["r²SCAN ground state, with core levels and field gradients, in VASP, 2 runs (174 atoms): 726 to 845 s each on 16 vCPUs (AMD EPYC).", "LAK ground state, with core levels and field gradients, in VASP (174 atoms): 948 s on 16 vCPUs (Intel Xeon).", "HSE06 ground state, with core levels and field gradients, in VASP (174 atoms): 4,022 s on 16 vCPUs (AMD EPYC)."]}